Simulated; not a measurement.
{"fragment": "CH3", "formula": "CH3", "covered_by": "Me-amd*, 5 in the cell, or 3.0 a nm²", "abbreviations": {"Me-amd": "N,N'-dimethylacetamidinate, C4H9N2"}, "face": "NiAl(110)", "about": "Part of a network of reactions for the thermal atomic layer deposition of NiAl on itself. The slab was cut from the crystal at rev-vdW-DF2's lattice (a = 2.881 Å), and is 6.2 Å thick, with its lowest 50% of atoms held and Al and Ni outermost. In rev-vdW-DF2 it had the lowest surface energy of 8 endings of 5 low-index faces that aren't polar, each in its smallest cell, at chemical potentials midway between those of the film's equilibria with its two neighbouring solids. In rev-vdW-DF2's tests of this slab with Cl, CO and an adatom, a finer k-mesh than the energies' moved an energy of adsorption by up to 0.02 eV (1.2%), a wider cell (where the site was the same) by 0.01 eV (1.1%), and more held layers by 0.04 eV (2.9%), where the percentages are of those energies' mean size.", "method": "Plane-wave PAW DFT in our DFT code. rev-vdW-DF2 made the structures and vibrations, from starts that learned potentials proposed, and r²SCAN+rVV10, optB88-vdW and RPBE are single points on those structures. optB88-vdW is close kin to rev-vdW-DF2, so their agreement shows little. RPBE has no dispersion, so it binds large fragments too weakly, to the slab and to each other. A star marks what is adsorbed. Energies are electronic, with no zero-point energy unless they say so. PET-MAD ran with D3 dispersion. The slab is Al56Ni56, with its lowest 56 atoms held, in a cell of 1.64 nm² by 25 Å, with a dipole correction. Its k-mesh is 2×2 shifted for structures and 3×3 for energies, which are extrapolated from a Gaussian smearing of 0.2 eV. Each energy had a search for lower electronic states. rev-vdW-DF2's also tested for a magnet, and the other methods have spin only where it found one. In a bond or a structure the slab's atoms are marked (s) and the layer's (l), and z is from the slab's highest atom under the layer alone. Atoms count as bonded within 1.22 times the sum of their covalent radii plus 0.1 Å, and hollows of different stacking aren't told apart. Wavenumbers are with the slab held still, so by the reduced mass the stretch of a bond to one of its atoms is too low, by up to about half where that atom is much the lighter. The layer is held still too, so the stretch of a heavy atom's bond to one of its light atoms can be several times too low. The layer's copies are spectators, and whatever the equation names is added to them. Every structure has that same count, which stay whole on the slab but are arranged anew, and its energy is taken against the layer alone, as its own search arranged it, which needn't be the lowest way. What is added can squeeze the spectators into the rest of a small cell, which can cost more than on a wide face at this coverage. Only a metal atom that is added, bare or in a complex, may bond to spectators, and not if one of its ligands is their like. Any other bond to one counts as another species, and so as another step. Whether such a layer would form, or last at a process's temperature, isn't tested here.", "the_layer_alone_in_rev-vdW-DF2": {"copies_by_their_bonds": {"N to 1 Al (×2)": 3, "N to 1 Al; N to 1 Ni": 2}}, "known_errors": ["Against 9 binding energies of H, O and small molecules on Ru, Rh and Ir, derived from measurements, the mean absolute error was 0.33 eV (29% of the mean size) in rev-vdW-DF2, 0.49 (43%) in r²SCAN+rVV10, 0.33 (29%) in optB88-vdW and 0.29 (25%) in RPBE. In rev-vdW-DF2, all of them were too strong. RPBE's error is mostly that of NH₃ and two alkanes, which it binds too weakly or not at all. In rev-vdW-DF2, 7 differences between them of over 0.2 eV (0.61 on average) were 25% off, and 100% had the right sign. So rev-vdW-DF2 missed our pass mark (0.2 eV and 25%, with differences under 50% off and 85% right in sign). Trends between faces are barely tested. No measured case had a halogen, a precursor or a large ligand, or was on Mo or a compound.", "That check is of clean faces. Among spectators only two values were checked, water's binding among O on Ru and CO's barrier to burning among O on Rh (with 0.44 of a layer, against the measured 0.5), and the mean absolute error was 0.18 eV (20% of the mean size) in rev-vdW-DF2, 0.33 (37%) in r²SCAN+rVV10, 0.18 (21%) in optB88-vdW and 0.27 (30%) in RPBE. These are too few for a pass.", "A lower arrangement may exist. A fragment that is no step's reactant has seldom had such a start.", "Of 161 random states and tops on covered faces, a search twice as long from another seed found one lower by over 0.1 eV for 29 (18%), by 1.12 eV at most, and only a higher one for 25. It found one for 1 of the 2 that had none.", "In 14 random cases with no spin in the narrower cells, VASP's r²SCAN+rVV10 gave the saddles' heights over their two ends within 0.008 eV of this program's on average (1.0% of their mean size), and 0.04 eV at worst."], "search": "The learned potential PET-MAD relaxed 70 starts, and then 48 changes to the lowest. Some were set aside, as a spectator broke up (16 starts). Another learned potential relaxed the lowest again. DFT relaxed 4 of the proposed structures.", "reaction": "CH3(g) → CH3*", "its_energy_eV": {"covered": {"rev-vdW-DF2": -1.6, "r²SCAN+rVV10": -1.64, "optB88-vdW": -1.51, "RPBE": -0.59, "range": "1.05 eV, 79% of their mean size (0.13 eV without RPBE)", "signs": "agree"}, "clean": {"rev-vdW-DF2": -1.69, "r²SCAN+rVV10": -1.69, "optB88-vdW": -1.59, "RPBE": -1.12}}, "rise_from_the_clean_face_eV": {"rev-vdW-DF2": 0.08, "r²SCAN+rVV10": 0.05, "optB88-vdW": 0.08, "RPBE": 0.53, "range": "0.48 eV, 259% of their mean size (0.03 eV without RPBE)", "signs": "agree"}, "in_rev-vdW-DF2": {"bonded": "C to 1 Al and 2 Ni", "bonded_on_the_clean_face": "C to 1 Al and 2 Ni", "bonds_to_the_slab_Å": {"C1–Al(s)": [2.15], "C1–Ni(s)": [2.24, 2.24]}, "own_bonds_Å": {"C1–H2": 1.11, "C1–H3": 1.1, "C1–H4": 1.11}, "bader_charge_e": -0.6, "bader_charges_e": {"C1": -0.65, "H2": 0.03, "H3": 0.0, "H4": 0.02}, "work_function_eV": {"the_layer_alone": 2.57, "with_it": 2.5}, "wavenumbers_cm-1": "220 291 369 497 509 532 1149 1321 1364 2833 2889 2953", "to_the_nearest_spectators_Å": ["H3–H(l) 1.97", "H4–H(l) 2.06", "H3–H(l) 2.19"], "structure_Å": "C1 0.00 0.00 1.14; H2 -1.04 -0.11 1.51; H3 0.59 -0.76 1.69; H4 0.40 0.98 1.49; Al(s) 0.86 -1.17 -0.45; Ni(s) -1.47 -0.27 -0.52; Ni(s) 0.65 1.36 -0.51; H(l) 2.02 -0.76 3.04; H(l) 0.04 2.35 2.99; H(l) -0.31 -2.10 3.17"}, "notes": ["Some of the clean face's values are from a cell of another width."], "run_times": ["a search for a fragment's layers with the learned potential PET-MAD (232 atoms): 5,653 s on 16 vCPUs (AMD EPYC).", "anneals by molecular dynamics, and relaxations with a learned potential, and not DFT (187 atoms): 115 s on one shared H100.", "relaxations with a learned potential, and not DFT, 2 runs (187 to 191 atoms): 2 to 4 s each on one shared H100.", "rev-vdW-DF2 relaxation of a slab in our DFT code, 8 runs (187 to 191 atoms): 430 to 899 s each on 16 vCPUs (AMD EPYC, Intel Xeon).", "rev-vdW-DF2 single point on a slab in our DFT code, with a search for lower electronic states, 3 runs (187 to 191 atoms): 85 to 1,130 s each on 16 vCPUs (AMD EPYC, Intel Xeon).", "a search for a fragment's poses with the learned potential PET-MAD (116 atoms): 153 s on 16 vCPUs (AMD EPYC).", "a search for a fragment's poses among spectators with the learned potential PET-MAD (191 atoms): 1,493 s on 16 vCPUs (Intel Xeon).", "r²SCAN+rVV10 single point on a slab in our DFT code, with a search for lower electronic states, 2 runs (187 to 191 atoms): 293 to 417 s each on 16 vCPUs (AMD EPYC).", "optB88-vdW single point on a slab in our DFT code, with a search for lower electronic states, 2 runs (187 to 191 atoms): 98 to 108 s each on 16 vCPUs (AMD EPYC).", "RPBE single point on a slab in our DFT code, with a search for lower electronic states, 2 runs (187 to 191 atoms): 101 to 105 s each on 16 vCPUs (AMD EPYC, Intel Xeon).", "rev-vdW-DF2 force constants of an adsorbate by finite differences in our DFT code (191 atoms): 1,291 s on 16 vCPUs (Intel Xeon)."]}